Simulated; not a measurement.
{"formula": "TlTaS2", "space_group": "P6_3/mmc", "property": "relaxed structure and formation energy", "method": {"name": "r²SCAN+rVV10", "program": "our DFT code", "known_error": "On compounds with a large volume per atom in our tests, it missed measured formation enthalpies by 0.06 eV per atom and volumes by 1.7% on average. Its competing phases and elements may have used any of our builds. Put on one zero, their energies agreed within 0.13 meV per atom in nine of ten, but about one magnetic run in fifty ended in another state."}, "notes": ["A learned potential took the relaxation's first steps, and DFT finished it. No distortion of lower symmetry was looked for, except any that an order of spins or orbitals brings, so the crystal may be unstable against one.", "The values with spin–orbit coupling rest on a further run, with no atom moved. All the others leave it out. In our tests on six compounds, our DFT code and VASP differed by 0.01 eV per atom on average in the coupling's effect on the formation energy.", "The hull is built from a list of measured and predicted phases of these elements, in the same method. Most of those were relaxed by a learned potential and then loosely by DFT, which in a few left the potential's cell as it was.", "In our tests the cohesive energies of 22 transition metals missed by 0.4 eV per atom on average, and a compound carries its elements' errors in proportion.", "Without spin–orbit coupling, which lowers free atoms of Tl, Pb, Bi and Po, the cohesive energy is too high.", "The states at the Fermi level are averaged over about 0.1 eV.", "The formation energy is relative to hcp Tl, bcc Ta and orthorhombic S₈."], "values": {"formation_energy_eV_per_atom": -1.026, "energy_above_hull_meV_per_atom": 0, "cohesive_energy_eV_per_atom": 5.24, "band_gap_eV": 0.0, "states_at_fermi_level_per_eV_per_atom": 0.38, "unenhanced_sommerfeld_coefficient_mJ_per_K2_per_mol_of_atoms": 0.9, "density_g_per_cm3": 9.13, "volume_Å3_per_atom": 20.43, "magnetic_order": "none", "formation_energy_with_spin_orbit_eV_per_atom": -0.999, "band_gap_with_spin_orbit_eV": 0.0, "states_at_fermi_level_with_spin_orbit_per_eV_per_atom": 0.41, "dimensions_of_bonding": 3, "is_polar": false, "nearest_neighbours_Å": {"Ta–S": 2.48, "Tl–S": 3.28}, "neighbours": {"Tl": "6 S at 3.28 Å and 6 Tl at 3.36 Å", "Ta": "6 S at 2.48 Å and 6 Ta at 3.36 Å [TaS₆ trigonal prism]", "S": "3 Ta at 2.48 Å and 3 Tl at 3.28 Å"}, "lowest_mixture_of_other_formulas": [{"formula": "Tl2Ta3S6", "space_group": "R32", "share_of_atoms": 0.917, "formation_energy_eV_per_atom": -1.117, "structure_is_by_analogy": true}, {"formula": "Tl", "share_of_atoms": 0.083}], "energy_above_that_mixture_meV_per_atom": -2}, "structure": {"cell": {"a": 3.355, "c": 16.762}, "sites": [["Tl", "2a", 0, 0, 0], ["Ta", "2b", 0, 0, 0.25], ["S", "4f", "1/3", "2/3", 0.1577]], "relaxed_in": "r²SCAN+rVV10", "before_relaxation": {"source": "a calculated one, made by putting other elements into a structure from the Materials Project or the Crystallography Open Database and relaxing it with the learned potential PET-OMat", "space_group": "P6_3/mmc", "cell": {"a": 3.376, "c": 17.394}, "sites": [["Tl", "2a", 0, 0, 0], ["Ta", "2b", 0, 0, 0.25], ["S", "4f", "1/3", "2/3", 0.1606]]}}, "notes_on_the_results": {"notes": ["Through its 6 S, Tl shares faces with 2 Ta, edges with 6 Tl, and corners with 12 Ta. Through its 6 S, Ta shares faces with 2 Tl, edges with 6 Ta, and corners with 12 Tl.", "Another structure of this formula, one from Alexandria in space group P-6m2, lies 2 meV per atom below the crystal, which counts as a tie, and has nearly the same volume.", "No lower state came from starting with parallel or opposed spins. The first, coarse run had moments, which died in the relaxation."]}, "run_times": {"relaxation_and_ground_state": ["Our DFT code, r²SCAN+rVV10 single point, 11 runs: from 5 s (8 atoms, 363 k-points, spin-polarised, light settings) to 41 s (32 atoms, 108 k-points, spin-polarised, light settings) on 4 vCPUs, summing to 2.2 min.", "Our DFT code, r²SCAN+rVV10 relaxation, 3 runs (8 atoms, 6 steps): from 11 s (363 k-points, spin-polarised) to 17 s (675 k-points) on 4 vCPUs, summing to 45 s.", "Our DFT code, r²SCAN+rVV10 single point with band energies (8 atoms, 432 k-points, bands at 138 k-points): 9 s on 4 vCPUs (AMD EPYC).", "Our DFT code, r²SCAN+rVV10 single point with density of states (8 atoms, 162 k-points, 1,296-point k-mesh for the density of states): 19 s on 4 vCPUs (AMD EPYC 7R13).", "Our DFT code, r²SCAN+rVV10+SOC single point with density of states (8 atoms, 162 k-points, 1,296-point k-mesh for the density of states): 38 s on 4 vCPUs (Intel Xeon Platinum 8488C).", "Together these used 16 vCPU-minutes."]}}